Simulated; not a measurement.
{"formula": "Ba3In2As4", "space_group": "C2/c", "property": "Bader charges", "method": {"name": "r²SCAN+rVV10, with Bader's analysis of the density", "program": "our DFT code", "known_error": "In our tests on over 100 crystals, our DFT code's and VASP's mean charges of an element differed by 0.01 e in the median, and by about 0.3 e at most, in perchlorates, where our DFT code's match a calculation with all the electrons."}, "notes": ["Sites are numbered by element in the order of the structure's list, and are given only where an element's atoms differ by 0.05 e or more.", "A Bader charge is not an oxidation state: in a salt it's usually smaller, and in an alloy it also counts how the atoms share the space.", "Our own script averages the atoms' charges, and gives any maximum of the density on a bond between two like atoms of a non-metal or metalloid to those atoms.", "The remaining notes are on the crystal's structure and ground state.", "The gap in r²SCAN+rVV10 is typically 20 to 30% too narrow, by our tests."], "structure": {"cell": {"a": 14.335, "b": 11.154, "c": 7.217, "beta": 90.31}, "sites": [["Ba", "4e", 0, 0.0982, 0.25], ["Ba", "8f", 0.1232, 0.3716, 0.9581], ["In", "8f", 0.204, 0.1231, 0.5835], ["As", "8f", 0.114, 0.3266, 0.472], ["As", "8f", 0.1568, 0.0874, 0.9343]], "relaxed_in": "r²SCAN+rVV10", "starting_structure": "a calculated one from the Open Quantum Materials Database"}, "values": {"mean_charges_e": {"Ba": 1.35, "In": 0.68, "As": -1.35}, "charges_of_unlike_sites_e": {"As1": -1.39, "As2": -1.32}, "mean_basin_volumes_Å3": {"Ba": 29.3, "In": 23.1, "As": 38.6}}, "ground_state": {"method": "r²SCAN+rVV10", "program": "our DFT code", "energy_above_hull_meV_per_atom": 0, "magnetic_order": "none"}, "run_times": {"this_property": ["Our DFT code, r²SCAN+rVV10 single point with Bader charges (18 atoms, 64 k-points): 24 s on 16 vCPUs (AMD EPYC)."]}}